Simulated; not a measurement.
{"formula": "NbV3O8", "space_group": "Cm", "property": "vacancy", "of": {"defect": "Nb vacancy", "charge": 0}, "method": {"name": "r²SCAN+U (U = 1 eV on V) supercell, relaxed in a fixed cell", "program": "dft", "known_error": ""}, "notes": ["It is in an antiferromagnetic supercell of 96 atoms that repeats every 10.1 Å.", "In the compound the chemical potential of Nb is at most its element's, and wherever it is lower, the vacancy costs less by as much.", "Only the neutral defect was calculated, though in a crystal with a gap a charged one may cost less.", "The remaining notes are on the crystal's structure and ground state.", "In our tests on oxides, the gap in r²SCAN with a U missed measured ones by 0.5 eV on average, and was about as often too wide as too narrow.", "r²SCAN+U can choose the wrong magnetic order, or give one to a crystal that really has none."], "caution": "Some of these results are doubtful; see the notes after them.", "structure": {"cell": {"a": 12.191, "b": 3.794, "c": 6.59, "beta": 106.45}, "sites": [["Nb", "2a", 0, 0, 0], ["V", "2a", 0.0998, 0, 0.5808], ["V", "2a", 0.2956, 0, 0.9725], ["V", "2a", 0.3963, 0, 0.5445], ["O", "2a", 0.0635, 0, 0.2816], ["O", "2a", 0.1352, 0, 0.9068], ["O", "2a", 0.2497, 0, 0.6453], ["O", "2a", 0.3332, 0, 0.2889], ["O", "2a", 0.4617, 0, 0.9357], ["O", "2a", 0.5569, 0, 0.5713], ["O", "2a", 0.8342, 0, 0.9837], ["O", "2a", 0.9371, 0, 0.6283]], "relaxed_in": "r²SCAN+U (U = 1 eV on V)", "starting_structure": "a calculated one from the Materials Project"}, "values": {"formation_energy_with_its_atom_put_in_its_element_eV": 6.71, "element_as": "bcc Nb (space group Im-3m)", "change_of_net_moment_muB": 1.0}, "ground_state": {"method": "r²SCAN+U", "program": "dft", "energy_above_hull_meV_per_atom": 30, "magnetic_order": "antiferromagnetic"}, "notes_on_the_results": {"notes": ["Those differ slightly, which adds to the error of any difference between the runs, and can by itself fail a check.", "Relaxing moves the nearest atoms: 5 O by 0.05 to 0.43 Å outwards.", "The crystal's gap in r²SCAN+U is 1.08 eV, and the vacancy leaves 1.0 empty states in it, about 0.8 eV above the valence band. Further empty levels lie down to about 0.2 eV under the conduction band.", "If Nb's charge in the crystal is +5, as was assumed, its vacancy leaves five holes. A U can hold them on single atoms, so relaxations were started with them on chosen atoms, and with none chosen. In the lowest, they go mainly to 1 V at 3.1 Å, 2 V at 3.7 Å, 1 V at 5.3 Å and 1 V at 6.2 Å from the empty site. The moment within those atoms' spheres is 0.1 to 0.8 μB, against 0.8 to 1.4 in the crystal. Of the three starts, one ended in that state. The start on 2 V at 3.1 Å, 2 V at 5.3 Å and 1 V at 6.2 Å ended with them on 1 V at 3.1 Å, 2 V at 3.7 Å, 1 V at 5.3 Å and 1 V at 6.2 Å, 0.05 eV higher. The start with none chosen ended with them partly on 2 V at 3.7 Å and 1 V at 6.2 Å, 4.19 eV higher, and with a net moment of 3.0 μB in the cell against the lowest's 1.0. No start put a lone hole on a single anion. Other placements may be lower.", "One O lies 7.0 Å away, about as far as the supercell reaches, yet its bond to one Nb, which is 6.6 Å from the defect, goes from 1.99 to 2.12 Å. So the distortion may be that of the defect and its copies together, and a lone one's may differ. A learned potential (PET-OMat) gave DFT its first guess, and found no other low minimum by pushing the atoms around this vacancy. Five further starting structures for DFT had a new bond or two between the vacancy's anions, or one anion moved into the empty site. One of the second kind gave the lowest form. Also relaxed: the same site from a starting structure with an anion in the empty site, 0.14 eV higher (its largest move is O's 0.38 Å); the same site from its first guess, 0.25 eV higher (its largest move is O's 0.41 Å); the same site from a starting structure with bonded anions, 3.72 eV higher (its largest move is O's 1.23 Å and its shortest new contact is O–O at 1.36 Å); the same site from a starting structure with bonded anions, 4.10 eV higher; the same site from a starting structure with bonded anions, 4.27 eV higher."]}, "run_times": {"this_property": ["The learned potential PET-OMat, relaxations of a supercell with a vacancy (95 atoms, 1 defect position): 1.9 min on 16 vCPUs (Intel Xeon).", "r²SCAN+U relaxation in a fixed cell, 19 runs (8 k-points, spin-polarised): from 5.5 min (96 atoms, 7 steps) to 20 min (95 atoms, 19 steps) on 16 vCPUs, summing to 3.7 h.", "r²SCAN+U single point, 4 runs (spin-polarised): from 16 s (24 atoms, 32 k-points) to 5.2 min (95 atoms, 3×3×3 k-mesh) on 16 vCPUs, summing to 9.2 min.", "r²SCAN+U relaxation in a fixed cell, with its SCF unconverged (95 atoms, 8 k-points, spin-polarised, 1 step): 38 min on 16 vCPUs (Intel Xeon).", "r²SCAN+U relaxation in a fixed cell (95 atoms, 8 k-points, spin-polarised, 22 steps): 3.5 h on 32 vCPUs (AMD EPYC).", "Together these used 184 vCPU-hours.", "Its runs, timed or not, include those on the perfect crystal, but not any shared ones behind its element's energy."]}}